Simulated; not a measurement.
{"film": "amorphous In–Ga–Zn oxide (In:Ga:Zn = 4:1:1)", "defect": "one H in an oxygen vacancy", "method": "Plane-wave PAW DFT in VASP 6.6.1, with the potentials In_d, Ga_d_GW, Zn, O and H, at 450 eV, in a periodic amorphous cell of about 72 metal atoms, made self-consistent at the one k-point (¼, ¼, ¼). Each run begins with a rough one in PBEsol, which in a charged cell gives a BRMIX warning, as it starts from neutral atoms. Every run is a single point at a structure that r²SCAN relaxed in our DFT code, in a cell that a learned potential had quenched. A defect's structure is a minimum from a search about one site. It needn't be the lowest there, nor its charge the stable one. The cell has one defect for about 100 O, and a uniform background cancels any charge. Its O are matched to the perfect film's by the least movement, which also names any vacant site, and a distance from the defect is from the nearest of that site and its H. r²SCAN and LAK are meta-GGAs, and HSE06 is a screened hybrid. A shift is a core electron's binding energy, as XPS sees it, less its element's mean in the perfect cell. An initial-state shift has no hole, and is that of the depth of r²SCAN's 1s level, for the metals too. A shift with the hole comes from the cost in total energy of taking an electron from one atom's O 1s, In 3d, Ga 2p or Zn 2p shell and out of the cell, while the valence electrons relax, without spin, and the atoms and the other core electrons are held. That cost less the 1s level's depth is set against its mean over eight O, or two atoms of that metal, drawn at random from the perfect cell, and the difference is added to the initial-state shift. A defect's cell is aligned with the perfect one on the levels of the half of the atoms that lie furthest from the defect. The atoms described are any hydroxyl's O, the nearest metal to any H on metal and, where electrons are trapped, the nearby metal or pair of metals whose spheres gain most s electrons in r²SCAN. Beside an H, those must also match the metals that hold the electrons in our DFT code. If that leaves no O or no metal, the most changed one is added, which is that within 4 Å whose 1s level the defect moves most, up or down. In, Ga and Zn count as bonded to O within 2.65, 2.35 and 2.5 Å, and to H within 2.45, 2.2 and 2.25, and H to O within 1.3.", "film's_making": "The film is modelled by 7 cubic, periodic and stoichiometric cells of 174 atoms, with no surface and no hydrogen of their own. A learned potential cooled each from a melt, at 10 K/ps from 1,900 to 700 K, at no pressure. 1 more of this film's cells was dropped for beginning to crystallise. r²SCAN relaxed the cells to zero pressure, though a cube keeps a shear stress of about 1 GPa, and aged them: it put a vacancy (neutral, and +2) or a proton at each O, or a hydride beside each metal atom, relaxed, undid that and relaxed again, and kept any form that was over 0.04 eV lower with no O–O or metal–metal bond. A wider search can still find lower ones. A sputtered or ALD film isn't made so, and its structure may differ.", "known_errors": "An initial-state shift can have the wrong sign beside a defect: in our first 450 or so defects, r²SCAN's hole added 0.4 to 1.0 eV at a hydroxyl, and took 0.3 to 1.0 eV from a metal with trapped electrons, 0.2 ± 0.1 from a hydride's metal and 0.1 ± 0.2 from an O beside a vacancy. Beside a charged defect that was alone, with no free carriers, the shifts would be roughly 0.2 eV higher for each positive charge and lower for each negative one, which can be 100% of them, and that isn't added. The few drawn atoms leave the zero of the shifts with a hole unsure by about 0.04 eV, or 8% of a shift of 0.5 eV. In five defects' cells, a cutoff of 600 eV or four k-points moved r²SCAN's shifts by at most 0.01 eV, or 2% of their mean size. Between gases, such shifts were within about 5% of those of PySCF with all electrons, though each metal had only two or three gases. No larger cell was tried, and no second code has repeated a film.", "lab_check": "Against hydroxyls' measured O 1s shifts in eight crystalline hydroxides and oxyhydroxides, r²SCAN's were 14% (0.16 eV) off on average, mostly too small, which passes our bar of 25%. LAK's and HSE06's were 12% off. In amorphous InGaZnO₄, ZnGa₂O₄ and ZnAl₂O₄, seven separations of O 1s from a metal's line, less the same in that metal's own oxide, were 92% (0.23 eV) off in r²SCAN, which misses that bar, though the sources themselves scatter by 0.1 to 0.3 eV. The shifts of metal–metal bonds in GaSe and InSe had the right sign and were 33% too small, but are too few for a test. No shift at a vacancy or a hydride was checked.", "series": "XPS shifts: single H atoms in oxygen vacancies in amorphous In–Ga–Zn oxide (In:Ga:Zn = 4:1:1)", "cell": {"name": "cell 3, site 165", "atoms_with_no_defect": "In48 Ga12 Zn12 O102", "side_Å": 13.18, "film's_density_g/cm³": 6.37}, "charge": "+1", "hydrogen_is": "H on metal", "metals_about_the_vacant_site_in_the_perfect_film": "In3Ga", "atoms_within_4_Å_of_the_defect_or_described_below,_by_their_numbers_in_this_cell,_xyz_in_Å": "the vacant site: -0.41 -0.18 -0.38; H 173: 0.00 0.00 0.00; In 15: 1.28 -1.30 0.69; In 38: -0.76 1.00 1.50; O 137: 0.95 0.01 2.41; O 88: -2.53 -0.18 1.22; O 144: -0.40 -2.64 0.78; O 82: 1.41 1.75 -1.62; Zn 65: -3.02 0.81 -0.62; In 21: -2.40 -2.07 0.31; O 107: -1.86 2.26 0.14; O 140: 0.78 2.59 1.15; O 154: 2.95 0.13 0.45; O 130: 1.76 -2.13 -1.22; Ga 57: 2.28 1.47 1.62; In 44: -0.18 3.11 -0.87; O 100: 0.20 -0.44 -3.58; Ga 53: 0.52 1.32 -3.17; O 156: -3.53 -0.97 -1.28; O 131: -0.99 2.23 -2.68; O 143: -1.87 -3.09 -1.51; In 12: 0.12 -3.52 -1.23; In 43: 3.31 1.01 -1.52", "atoms": [{"line": "O 1s of atom 88", "is": "the most changed O within 4 Å", "neighbours_(and_how_many_O_each_metal_has)": "In at 2.10 Å (5 O), Zn at 2.15 Å (4 O), In at 2.15 Å (5 O), In at 2.19 Å (6 O)", "from_the_defect_Å": 2.65, "in_the_perfect_film": "In at 2.06 Å (6 O), In at 2.08 Å (6 O), In at 2.11 Å (6 O)", "moved_from_there_Å": 0.31, "initial-state_shift_in_r²SCAN_eV": -0.02, "of_which_the_change_from_the_perfect_film_eV": 0.67, "shift_with_the_hole_eV": {"r²SCAN": -0.09, "LAK": -0.11, "HSE06": -0.09}}, {"line": "In 3d of atom 15", "is": "the nearest metal to an H on metal", "neighbours": "O at 2.12, 2.14, 2.15, 2.19 and 2.21 Å; H at 1.95 Å; nearest metal Ga at 3.09 Å", "from_the_defect_Å": 1.95, "in_the_perfect_film": "O at 2.13, 2.14, 2.15, 2.18, 2.20 and 2.24 Å; nearest metal Ga at 3.10 Å", "moved_from_there_Å": 0.08, "initial-state_shift_in_r²SCAN_eV": 0.05, "of_which_the_change_from_the_perfect_film_eV": 0.17, "shift_with_the_hole_eV": {"r²SCAN": -0.09, "LAK": -0.09, "HSE06": -0.09}}], "other_atoms_within_4_Å": {"columns": "the atom (and its neighbours), its distance from the defect in Å, its initial-state shift in r²SCAN, and the change in that from the perfect film, in eV", "rows": ["In 38 (5 O and 1 H, was 6 O) 1.96 0.10 0.33", "O 137 (In2Ga2) 2.59 0.44 -0.14", "O 144 (In4) 2.72 0.02 0.19", "O 82 (In2Ga) 2.77 -0.08 0.03", "Zn 65 (4 O) 2.80 0.10 0.21", "In 21 (5 O, was 6 O) 2.83 0.16 0.24", "O 107 (In2Zn2) 2.89 0.16 0.19", "O 140 (In2Ga2) 2.94 0.36 0.01", "O 154 (In3Ga) 2.99 0.87 0.12", "O 130 (In3Zn) 3.02 0.08 0.12", "Ga 57 (5 O) 3.16 0.29 0.04", "In 44 (6 O) 3.24 0.15 -0.28", "O 100 (In2Ga) 3.27 -0.02 -0.25", "Ga 53 (4 O) 3.31 -0.07 -0.06", "O 156 (In3Zn) 3.34 -0.07 0.03", "O 131 (In2Ga, was In2GaZn) 3.39 -0.22 -0.58", "O 143 (In3) 3.45 -0.08 0.04", "In 12 (5 O) 3.48 -0.22 0.01", "In 43 (5 O) 3.78 0.12 0.01"]}, "initial-state_shifts_in_r²SCAN_of_the_cell's_101_O": {"mean_change_from_the_perfect_film_of_the_12_within_4_Å_eV": 0.04, "greatest_eV": {"here": 0.87, "at_the_same_sites_in_the_perfect_film": 0.9}, "number_over_+0.8_eV": {"here": 3, "at_the_same_sites_in_the_perfect_film": 2}}, "rough_addition_to_the_shifts_beside_the_defect_if_it_were_alone,_with_no_background_or_free_carriers,_as_a_point_charge_in_the_film's_calculated_static_permittivity_eV": 0.18, "mean_seconds_for_one_hole_on_16_vCPUs,_with_the_last_two_starting_from_r²SCAN's_orbitals": {"the start in PBEsol": 208, "r²SCAN": 334, "LAK": 528, "HSE06": 2062}, "run_times": ["r²SCAN ground state, with core levels and field gradients, in VASP, 2 runs (174 atoms): 561 to 629 s each on 16 vCPUs (AMD EPYC).", "single points with a core hole in r²SCAN, then LAK, then HSE06, in VASP, 2 runs (174 atoms): 2,420 to 3,849 s each on 16 vCPUs (AMD EPYC, Intel Xeon).", "LAK ground state, with core levels and field gradients, in VASP (174 atoms): 889 s on 16 vCPUs (AMD EPYC).", "HSE06 ground state, with core levels and field gradients, in VASP (174 atoms): 4,381 s on 16 vCPUs (AMD EPYC)."]}